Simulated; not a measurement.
{"formula": "Tl2OsBr4Cl2", "space_group": "C2/m", "property": "Mössbauer parameters", "of": {"nucleus": "189Os"}, "method": {"name": "r²SCAN+rVV10", "program": "dft", "known_error": "These runs use the DFT code's usual PAW data, as the ground state did."}, "notes": ["The parameters are for atoms at rest. Velocities are for the γ ray of 36.2 keV. The coupling is eQVzz, for the ground level's tabulated quadrupole moment Q of +860 mb (Stone, IAEA, INDC(NDS)-0833, 2021).", "The hyperfine field rests on the calculated magnetic order, leaves out its orbital and dipolar parts, which can be as large, and isn't given as a value. It has hardly been tested at this nucleus, and may be several times off.", "The isomer shift is against a source of ¹⁸⁹Ir, from the density at the nucleus by a straight line that is fitted to the measured shifts of 5 sites. So few sites, none of them in an alloy, make the known error itself unsure, and three of them are complex ions, which we calculated in salts of our own choice. We haven't compared this nucleus's calculated couplings with measured ones.", "Spin–orbit coupling is left out, which can move the gradients at and beside Tl and Os. In our tests it moved some heavy elements' by next to nothing, and Bi's in Bi₂Se₃ by over half.", "The gradients are those of the magnetic state, whose order, uneven filling of the orbitals or slight distortion can give a site a gradient or an asymmetry that the structure's symmetry forbids.", "The gradient at Os depends on how its open d shell is filled, which spin–orbit coupling, left out here, can change. In our tests on four salts of Fe with nearly degenerate d orbitals, the splittings were mostly 1.6 to 3 times too large.", "The remaining notes are on the crystal's structure and ground state.", "Without a U, the gap in r²SCAN+rVV10 of a compound with moments on an open d shell can be several times too narrow.", "The magnetic orders were compared without spin–orbit coupling, which is strong on Os, and can change which is lowest.", "r²SCAN+rVV10 can choose the wrong magnetic order, or give one to a crystal that really has none."], "values": {"sites": {"Os": {"isomer_shift_mm_per_s": 0.96, "quadrupole_coupling_mm_per_s": 17.3, "Vzz_1e21_V_per_m2": 24.3, "asymmetry": 0.01, "Vzz_axis": "towards a neighbouring Cl", "contact_hyperfine_field_T": null}}}, "structure": {"cell": {"a": 11.744, "b": 7.341, "c": 7.486, "beta": 128.86}, "sites": [["Tl", "4i", 0.249, 0, 0.7264], ["Os", "2a", 0, 0, 0], ["Br", "8j", 0.0225, 0.2401, 0.7864], ["Cl", "4i", 0.2495, 0, 0.2821]], "relaxed_in": "r²SCAN+rVV10", "starting_structure": "a calculated one from the Alexandria database"}, "ground_state": {"method": "r²SCAN+rVV10", "program": "dft", "energy_above_hull_meV_per_atom": 0, "magnetic_order": "antiferromagnetic"}, "notes_on_the_results": {"notes": ["At Os the calculation gives a contact hyperfine field of size 51.2 T.", "By Löwdin's projections in the DFT code, Os's d orbitals hold 6.48 electrons, and dxy + dx²−y² − (dxz + dyz)/2 − dz² is +0.68, with z along the axis of Vzz. These counts move charge from anions to cations, so they compare only between sites with like neighbours, and to about 0.03 electron. A positive imbalance makes Vzz more positive, but uneven p orbitals, which aren't counted, often outweigh it."]}, "run_times": {"this_property": ["r²SCAN+rVV10 single point with electric field gradients (18 atoms, 192 k-points, spin-polarised): 37 s on 16 vCPUs (Intel Xeon).", "r²SCAN+rVV10 single point (18 atoms, 192 k-points, spin-polarised): 2.5 min on 16 vCPUs (Intel Xeon).", "Together these used 50 vCPU-minutes."]}}